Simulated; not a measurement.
{"formula": "MgSiAsP", "space_group": "I2_12_12_1", "property": "point defect", "of": {"defect": "interstitial H"}, "method": {"name": "r²SCAN supercell at one k-point, searched from several starting structures in PBEsol, corrected for its size, and set against HSE06's band edges", "program": "VASP 6.6.1, with our DFT code for the band edges and the permittivity, and pydefect 0.10.1 for the correction", "known_error": "Hydrogen's levels were 0.07 eV from measured ones on average in eight semiconductors; formation energies were 0.5 eV off for Schottky and Frenkel pairs, nearly all in halides, and a like calculation of neutral oxygen vacancies was 0.8 eV off."}, "notes": ["Charges from +1 to −1 were calculated, in a supercell of 48 atoms whose images lie 10.6 Å apart. There, at one mean-value k-point, away from Γ, VASP relaxed eleven defect structures with PBEsol, and then, with r²SCAN, the best at each charge that the defect held. A relaxation stops, often at its first step in the second functional, once it is predicted to gain under 4 meV more in the first or 8 meV in the second, and that gain is counted. One that runs out of steps may have up to 50 meV left. The size correction (after Kumagai and Oba) uses a static permittivity of 10.3 to 10.7 by axis.", "H₂ is taken as no richer than at 1000 K and 1 bar, and all else is at 0 K.", "Only its likeliest places were calculated, so a lower one may have been missed. Only the nearest neighbours are listed, so longer bonds may be left out.", "The remaining notes are on the crystal's structure and ground state.", "The gap in r²SCAN is typically 20 to 30% too narrow, by our tests."], "structure": {"cell": {"a": 5.78, "b": 5.853, "c": 10.44}, "sites": [["Mg", "4c", 0, 0.25, 0.1172], ["Si", "4c", 0, 0.25, 0.621], ["As", "4a", 0.2838, 0, 0.25], ["P", "4b", 0.25, 0.5452, 0]], "relaxed_in": "r²SCAN", "starting_structure": "a calculated one, made by putting other elements into a structure from the Materials Project or the Crystallography Open Database and relaxing it with the learned potential PET-OMat"}, "values": {"host_band_gap_eV": 1.89, "stable_charges": [1, -1], "transition_levels": [{"charges": "+1/-1", "above_valence_band_eV": 1.33, "below_conduction_band_eV": 0.56}], "formation_energy_with_fermi_level_at_valence_band_top_eV": {"+1": 0.44, "-1": 3.1}, "formation_energy_with_fermi_level_in_mid_gap_eV": 1.38, "growth_for_these_energies": {"favours_the_defect": "most", "chemical_potentials_from_elements_at_0_K_eV": {"H": -0.71}, "in_equilibrium_with": ["H₂ gas at 1000 K and 1 bar"]}}, "ground_state": {"method": "r²SCAN", "program": "our DFT code", "energy_above_hull_meV_per_atom": 5, "magnetic_order": "none"}, "notes_on_the_results": {"notes": ["Aligned by the mean electrostatic potential, HSE06's valence-band top lies 0.27 eV below r²SCAN's, and its conduction-band bottom 0.06 eV above r²SCAN's, whose gap is 1.56 eV with the supercell's settings. Unless it is said below, a deep level stays put while those edges move, so its depth changes by that edge's shift.", "The level (+1/−1) takes more than one electron at once (negative U), and there the charge 0 lies 0.52 eV higher by a hydrogen-like estimate.", "At a charge of +1, it has 1 P at 1.41 Å. At a charge of −1, it has 1 Si at 1.61 Å and 1 Mg at 2.15 Å."]}, "run_times": {"this_property": ["Our DFT code, r²SCAN single point (8 atoms, 72 k-points): 10 s on 4 vCPUs (AMD EPYC).", "Our DFT code, HSE06 single point with band energies (8 atoms, 4×4×4 k-mesh, bands at 3 k-points): 42 s on 16 vCPUs (AMD EPYC).", "Our DFT code, r²SCAN single point with band energies (8 atoms, 5×5×5 k-mesh, bands at 4 k-points): 11 s on 4 vCPUs (AMD EPYC).", "Our DFT code, r²SCAN DFPT Γ-point phonons, permittivity and Born charges with their ground state (8 atoms, 96 k-points, further k-points of its own for the field's response): 31 s on 16 vCPUs (AMD EPYC).", "pydefect, finite-size charge corrections, 11 runs: 2 to 4 s each on 4 vCPUs, summing to 27 s.", "Its runs, timed or not, include those on the perfect crystal, and any on an element, but not those behind its hull of competing phases."]}}